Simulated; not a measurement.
{"material": "Zr₂Ga on β-Ga₂O₃(100)", "family": "contacts to zinc oxide and gallium oxide", "design": {"semiconductor": "beta-Ga2O3", "face": "(100)", "contact": "Zr2Ga"}, "name": "Zr₂Ga on β-Ga₂O₃(100)", "semiconductor": "beta-Ga2O3", "semiconductor_face": "(100)", "contact": "Zr2Ga", "contact_structure": "relaxed from COD 1524521", "contact_space_group": "I4/mcm", "spin": "none, so any magnetic order is left out", "terminating_element": null, "segregated_element": null, "method": "Periodic cells of alternating semiconductor and contact, each with two interfaces and its own orientation of the contact, which takes the strain. The learned potential PET-MAD chose each cell's endings and arrangement. The DFT code then relaxed all but the semiconductor's middle in r²SCAN (PAW, 480 eV). A barrier joins r²SCAN's Fermi level to the bulk's HSE06 band edges through the electrostatic potential in that middle. It and the interface energy are means of the cell's two interfaces. The interface energy is against the bulk semiconductor and the strained contact, whose strain energy is the learned potential's, at the chemical potentials given, which are in the middle of any range that is left free, and against the pure element for any added atoms. That with no reservoir has each cell at the potentials that favour it least, of those that the two crystals allow. A relaxation has settled once its forces are under 0.12 eV/Å and the next step promises under 0.03 eV, or once they are under 0.35 eV/Å and two steps have gained under 0.03 eV.", "check_against_measurements": {"summary": "This method failed its comparison with measurements on such contacts. Against published electron barriers of 28 contacts on ZnO and β-Ga₂O₃, it was 0.57 eV off (root mean square), and 0.28 eV too low on average. The difference between two contacts was 0.75 eV off, which is worse than the 0.25 eV of predicting none, as it makes barriers vary with the metal far more than measured ones do. Compounds and interface energies are unchecked. That comparison came before the search was made to favour stoichiometric faces, and a rerun of most of its cases was still worse than predicting none. The calculated gaps of ZnO and β-Ga₂O₃ are only 2.50 and 4.19 eV, against a measured 3.35 (as quoted in Allen's thesis, University of Canterbury, 2008) and 4.88 (as quoted by Mock et al., Physical Review B 96, 245205, 2017), so hole barriers are probably too low. So these values are this method's, and aren't known to be a real contact's.", "properties": {}}, "notes": ["every interface is clean and at 0 K; the search lets the outer 3 to 4 Å of each crystal mix, which for a reactive metal can take up most or all of the contact, as that may be only 11 Å thick", "the search is short and can miss the lowest arrangement, and the barriers have no image lowering or band bending", "the k-mesh is shifted to leave out the zone's centre, so states at a band's very edge aren't sampled; a negative barrier means that the Fermi level lies in the band, and its size is rough", "in choosing the cells, any more or less O than a stoichiometric face has was priced at whichever end of the semiconductor's range of chemical potentials favours it least"], "caution": "Some of these results are doubtful; see the notes after them.", "electron_barrier_eV": 0.12, "hole_barrier_eV": 4.06, "hse06_band_gap_eV": 4.19, "interface_energy_J_per_m2": -2.95, "interface_energy_with_no_reservoir_J_per_m2": -2.1, "values_are": "means over the cells", "cells_without_a_result": 0, "barrier_standard_error_eV": 0.16, "barrier_standard_error_is": "from the 0.27 eV by which such a contact's cells usually scatter", "chemical_potentials_against_the_elements_eV": {"Ga": -0.81, "O": -2.94, "Zr": -0.4}, "cells": [{"contact_face": "(110)", "contact_strains_percent": [6.9, -3.9], "area_angstrom2": 52.9, "formula": "Ga65O86Zr32", "electron_barrier_eV": 0.15, "hole_barrier_eV": 4.03, "interface_energy_J_per_m2": -3.38, "rough_electron_barriers_at_the_semiconductors_upper_and_lower_faces_from_the_field_in_its_middle_eV": [0.21, 0.09], "k_mesh": [6, 4, 1], "largest_force_eV_per_angstrom": 0.077, "relaxation_settled": true, "thickest_mixed_layer_angstrom": 3.4, "contact_atoms": 44, "contact_atoms_over_3.6_angstrom_from_the_semiconductors": 18, "structure_from_the_learned_potential": {"lattice_angstrom": [[0.0, 5.808, 0.0], [-9.115, 0.0, 0.0], [4.074, 2.036, 45.478]], "species": ["Zr", "Zr", "Zr", "Zr", "Ga", "O", "Zr", "Ga", "O", "O", "Zr", "Zr", "Ga", "O", "Zr", "Zr", "O", "O", "O", "O", "O", "O", "O", "O", "O", "Ga", "Ga", "Ga", "Ga", "Ga", "Ga", "O", "O", "O", "O", "O", "O", "Ga", "Ga", "Ga", "Ga", "Ga", "Ga", "O", "O", "O", "O", "O", "O", "O", "O", "O", "O", "O", "O", "Ga", "Ga", "Ga", "Ga", "Ga", "Ga", "O", "O", "O", "O", "O", "O", "Ga", "Ga", "Ga", "Ga", "Ga", "Ga", "O", "O", "O", "O", "O", "O", "O", "O", "O", "O", "O", "O", "Ga", "Ga", "Ga", "Ga", "Ga", "Ga", "O", "O", "O", "O", "O", "O", "Ga", "Ga", "Ga", "Ga", "Ga", "Ga", "O", "O", "O", "O", "O", "O", "O", "O", "O", "O", "O", "O", "Ga", "Ga", "Ga", "Ga", "Ga", "Ga", "O", "O", "O", "O", "O", "O", "Ga", "Ga", "Ga", "Ga", "Ga", "O", "Ga", "O", "O", "O", "O", "O", "O", "O", "O", "Zr", "O", "Zr", "O", "Ga", "O", "Zr", "Zr", "O", "Zr", "Ga", "Zr", "Zr", "Ga", "Ga", "Ga", "Ga", "Zr", "Zr", "Zr", "Zr", "Zr", "Zr", "Zr", "Zr", "Ga", "Ga", "Ga", "Ga", "Zr", "Zr", "Zr", "Zr", "Zr", "Zr", "Zr", "Zr", "Ga", "Ga", "Ga", "Ga"], "cartesian_positions_angstrom": [[-6.999, 0.955, -17.844], [-2.458, 3.597, -17.27], [-5.56, 3.544, -16.157], [-3.274, 6.474, -16.136], [-0.575, 1.723, -16.48], [-3.688, 2.652, -15.543], [-8.843, 4.78, -15.974], [-6.027, 0.517, -15.39], [-1.854, 4.86, -15.535], [-7.395, 3.639, -15.019], [-4.557, 2.179, -13.486], [-8.126, 1.776, -14.146], [-4.438, -0.595, -13.837], [-8.948, 5.621, -13.776], [-1.617, 4.255, -13.502], [-7.156, 4.594, -13.142], [-6.418, 2.685, -12.824], [-2.759, 2.762, -12.859], [-9.046, 3.11, -12.845], [-1.539, 4.357, -11.17], [-7.504, 4.368, -11.055], [-7.64, 1.613, -10.897], [-4.56, 1.531, -11.142], [-1.496, 1.662, -10.886], [-4.585, 4.071, -10.969], [-0.016, 2.862, -10.86], [-3.006, 2.876, -10.827], [-6.085, 2.786, -10.761], [-4.553, 5.724, -10.118], [-7.597, 0.053, -9.908], [-1.526, 0.039, -10.03], [-9.145, 0.011, -8.978], [-6.02, 0.057, -9.014], [-3.067, 0.015, -9.048], [-9.108, 2.987, -8.94], [-6.086, 2.891, -8.882], [-3.04, 2.903, -8.919], [-4.549, 2.927, -7.844], [-1.514, 2.928, -7.868], [-7.613, 2.935, -7.835], [-3.044, 5.748, -7.052], [-6.061, 5.752, -7.035], [-0.015, 5.739, -7.019], [-4.555, 4.536, -6.994], [-1.534, 4.533, -6.998], [-7.588, 4.556, -7.011], [-1.519, 1.339, -6.918], [-4.552, 1.338, -6.899], [-7.606, 1.338, -6.913], [-3.034, 0.153, -5.073], [0.0, 0.154, -5.067], [-6.078, 0.154, -5.071], [-3.038, 2.77, -4.931], [0.0, 2.77, -4.931], [-6.076, 2.77, -4.931], [-1.519, 1.561, -4.864], [-7.596, 1.561, -4.864], [-4.557, 1.561, -4.864], [-3.038, 4.38, -4.054], [0.0, 4.38, -4.054], [-6.076, 4.38, -4.054], [-1.519, 4.423, -3.02], [-7.596, 4.423, -3.02], [-4.557, 4.423, -3.02], [-1.519, 1.426, -2.931], [-7.596, 1.426, -2.931], [-4.557, 1.426, -2.931], [0.0, 1.469, -1.897], [-6.076, 1.469, -1.897], [-3.038, 1.469, -1.897], [-1.519, 4.288, -1.087], [-7.596, 4.288, -1.087], [-4.557, 4.288, -1.087], [0.0, 3.079, -1.02], [-6.076, 3.079, -1.02], [-3.038, 3.079, -1.02], [0.0, 5.69, -0.913], [-6.076, 5.69, -0.913], [-3.038, 5.69, -0.913], [-1.519, 4.504, 0.913], [-7.596, 4.504, 0.913], [-4.557, 4.504, 0.913], [-1.519, 1.308, 1.02], [-7.596, 1.308, 1.02], [-4.557, 1.308, 1.02], [0.0, 0.099, 1.087], [-6.076, 0.099, 1.087], [-3.038, 0.099, 1.087], [-1.519, 2.918, 1.897], [-7.596, 2.918, 1.897], [-4.557, 2.918, 1.897], [0.0, 2.961, 2.931], [-6.076, 2.961, 2.931], [-3.038, 2.961, 2.931], [0.0, 5.772, 3.02], [-6.076, 5.772, 3.02], [-3.038, 5.772, 3.02], [-7.596, 0.006, 4.054], [-4.557, 0.006, 4.054], [-1.519, 0.006, 4.054], [0.0, 2.826, 4.864], [-6.076, 2.826, 4.864], [-3.038, 2.826, 4.864], [-7.596, 1.616, 4.931], [-4.557, 1.616, 4.931], [-1.519, 1.616, 4.931], [-7.58, 4.236, 5.078], [-4.574, 4.232, 5.068], [-1.518, 4.233, 5.069], [-3.056, 3.049, 6.891], [-9.103, 3.056, 6.896], [-6.071, 3.034, 6.943], [-3.056, 5.636, 6.98], [-9.104, 5.651, 6.991], [-6.07, 5.649, 7.066], [-1.515, 4.453, 7.032], [-4.565, 4.433, 7.031], [-7.594, 4.445, 7.049], [-3.081, 1.447, 7.796], [-9.082, 1.462, 7.824], [-6.076, 1.455, 7.926], [-1.54, 1.467, 8.804], [-7.612, 1.489, 8.959], [-4.527, 1.448, 8.971], [-1.51, 4.349, 8.996], [-7.618, 4.372, 9.039], [-4.528, 4.315, 9.03], [-6.075, 4.326, 9.987], [-3.006, 4.304, 10.016], [-0.015, 4.447, 10.078], [-1.474, 1.541, 10.648], [-7.716, 1.604, 10.899], [-0.085, 0.257, 10.977], [-4.57, 1.616, 10.889], [-0.084, 2.828, 10.982], [-6.111, 2.759, 10.995], [-5.99, 0.133, 10.997], [-2.979, 2.698, 11.012], [-2.902, 5.83, 11.159], [-7.671, 1.296, 12.908], [-4.432, 1.285, 13.076], [-4.59, 4.244, 13.064], [-6.092, 5.622, 13.062], [-7.711, 4.482, 13.093], [-2.869, 5.381, 13.232], [-1.146, 4.347, 13.538], [-7.536, 2.818, 14.078], [-1.745, 0.953, 14.364], [-8.887, 5.738, 14.399], [-4.618, 2.736, 14.631], [-3.146, 4.227, 15.072], [-1.428, 2.922, 15.094], [-6.349, 0.131, 15.83], [-2.896, 0.096, 16.463], [-7.482, 2.995, 16.685], [-0.592, 4.566, 17.324], [-5.116, 1.635, 17.434], [-0.575, 1.447, 17.433], [-5.155, 4.395, 17.542], [-2.827, 2.93, 18.281], [-7.423, 0.1, 18.471], [-1.417, 0.074, 19.802], [-6.002, 2.96, 19.852], [-8.869, 3.029, 19.758], [-4.264, 0.145, 19.781], [-7.469, 0.076, 21.382], [-2.89, 2.975, 21.248], [-0.556, 1.638, 22.16], [-5.098, 4.504, 22.167], [-0.586, 4.331, 22.205], [-5.118, 1.496, 22.188], [-2.77, 0.123, 23.025], [-7.36, 3.001, 23.115], [-1.368, 2.878, 24.61], [-6.017, 0.102, 24.496], [-8.858, 0.049, 24.546], [-4.287, 3.006, 24.556], [-7.358, 3.012, 26.171], [-2.759, 0.134, 26.01], [-0.561, 4.353, 26.914], [-5.162, 1.45, 26.819], [-0.47, 1.427, 27.097], [-5.095, 4.695, 26.809]]}, "structure_relaxed_in_r2scan": {"lattice_angstrom": [[0.0, 5.808, 0.0], [-9.115, 0.0, 0.0], [3.827, 2.071, 45.219]], "species": ["Zr", "Zr", "Zr", "Zr", "Ga", "O", "Zr", "Ga", "O", "O", "Zr", "Zr", "Ga", "O", "Zr", "Zr", "O", "O", "O", "O", "O", "O", "O", "O", "O", "Ga", "Ga", "Ga", "Ga", "Ga", "Ga", "O", "O", "O", "O", "O", "O", "Ga", "Ga", "Ga", "Ga", "Ga", "Ga", "O", "O", "O", "O", "O", "O", "O", "O", "O", "O", "O", "O", "Ga", "Ga", "Ga", "Ga", "Ga", "Ga", "O", "O", "O", "O", "O", "O", "Ga", "Ga", "Ga", "Ga", "Ga", "Ga", "O", "O", "O", "O", "O", "O", "O", "O", "O", "O", "O", "O", "Ga", "Ga", "Ga", "Ga", "Ga", "Ga", "O", "O", "O", "O", "O", "O", "Ga", "Ga", "Ga", "Ga", "Ga", "Ga", "O", "O", "O", "O", "O", "O", "O", "O", "O", "O", "O", "O", "Ga", "Ga", "Ga", "Ga", "Ga", "Ga", "O", "O", "O", "O", "O", "O", "Ga", "Ga", "Ga", "Ga", "Ga", "O", "Ga", "O", "O", "O", "O", "O", "O", "O", "O", "Zr", "O", "Zr", "O", "Ga", "O", "Zr", "Zr", "O", "Zr", "Ga", "Zr", "Zr", "Ga", "Ga", "Ga", "Ga", "Zr", "Zr", "Zr", "Zr", "Zr", "Zr", "Zr", "Zr", "Ga", "Ga", "Ga", "Ga", "Zr", "Zr", "Zr", "Zr", "Zr", "Zr", "Zr", "Zr", "Ga", "Ga", "Ga", "Ga"], "cartesian_positions_angstrom": [[-7.003, 0.854, -17.862], [-2.458, 3.581, -17.184], [-5.62, 3.519, -16.178], [-3.323, 6.453, -16.117], [-0.581, 1.648, -16.545], [-3.725, 2.634, -15.505], [-8.918, 4.788, -15.909], [-6.088, 0.51, -15.394], [-1.952, 4.838, -15.491], [-7.453, 3.599, -15.015], [-4.58, 2.157, -13.523], [-8.213, 1.773, -14.199], [-4.543, -0.568, -13.785], [-8.983, 5.643, -13.658], [-1.579, 4.268, -13.478], [-7.158, 4.578, -13.161], [-6.426, 2.675, -12.794], [-2.819, 2.822, -12.816], [-9.072, 3.071, -12.792], [-1.516, 4.342, -11.098], [-7.503, 4.372, -11.028], [-7.64, 1.639, -10.808], [-4.56, 1.552, -11.08], [-1.508, 1.658, -10.834], [-4.577, 4.086, -10.889], [-0.024, 2.864, -10.851], [-3.016, 2.88, -10.834], [-6.086, 2.805, -10.77], [-4.558, 5.752, -10.098], [-7.593, 0.05, -9.903], [-1.526, 0.036, -9.999], [-9.137, 0.016, -8.937], [-6.027, 0.044, -8.968], [-3.067, 0.018, -9.0], [-9.113, 2.991, -8.901], [-6.083, 2.898, -8.858], [-3.035, 2.903, -8.888], [-4.548, 2.935, -7.845], [-1.516, 2.933, -7.856], [-7.61, 2.936, -7.835], [-3.045, 5.744, -7.049], [-6.06, 5.745, -7.031], [-0.01, 5.733, -7.013], [-4.553, 4.529, -6.941], [-1.532, 4.53, -6.948], [-7.588, 4.544, -6.955], [-1.518, 1.342, -6.878], [-4.55, 1.342, -6.867], [-7.603, 1.341, -6.874], [-3.036, 0.162, -5.038], [-0.002, 0.161, -5.033], [-6.079, 0.162, -5.037], [-3.038, 2.77, -4.931], [0.0, 2.77, -4.931], [-6.076, 2.77, -4.931], [-1.519, 1.561, -4.864], [-7.596, 1.561, -4.864], [-4.557, 1.561, -4.864], [-3.038, 4.38, -4.054], [0.0, 4.38, -4.054], [-6.076, 4.38, -4.054], [-1.519, 4.423, -3.02], [-7.596, 4.423, -3.02], [-4.557, 4.423, -3.02], [-1.519, 1.426, -2.931], [-7.596, 1.426, -2.931], [-4.557, 1.426, -2.931], [0.0, 1.469, -1.897], [-6.076, 1.469, -1.897], [-3.038, 1.469, -1.897], [-1.519, 4.288, -1.087], [-7.596, 4.288, -1.087], [-4.557, 4.288, -1.087], [0.0, 3.079, -1.02], [-6.076, 3.079, -1.02], [-3.038, 3.079, -1.02], [0.0, 5.69, -0.913], [-6.076, 5.69, -0.913], [-3.038, 5.69, -0.913], [-1.519, 4.504, 0.913], [-7.596, 4.504, 0.913], [-4.557, 4.504, 0.913], [-1.519, 1.308, 1.02], [-7.596, 1.308, 1.02], [-4.557, 1.308, 1.02], [0.0, 0.099, 1.087], [-6.076, 0.099, 1.087], [-3.038, 0.099, 1.087], [-1.519, 2.918, 1.897], [-7.596, 2.918, 1.897], [-4.557, 2.918, 1.897], [0.0, 2.961, 2.931], [-6.076, 2.961, 2.931], [-3.038, 2.961, 2.931], [0.0, 5.772, 3.02], [-6.076, 5.772, 3.02], [-3.038, 5.772, 3.02], [-7.596, 0.006, 4.054], [-4.557, 0.006, 4.054], [-1.519, 0.006, 4.054], [0.0, 2.826, 4.864], [-6.076, 2.826, 4.864], [-3.038, 2.826, 4.864], [-7.596, 1.616, 4.931], [-4.557, 1.616, 4.931], [-1.519, 1.616, 4.931], [-7.582, 4.225, 5.036], [-4.563, 4.224, 5.031], [-1.519, 4.225, 5.032], [-3.042, 3.049, 6.856], [-9.11, 3.05, 6.859], [-6.061, 3.038, 6.89], [-3.039, 5.661, 6.926], [-9.108, 5.663, 6.932], [-6.06, 5.652, 6.993], [-1.513, 4.459, 7.034], [-4.542, 4.446, 7.027], [-7.596, 4.453, 7.029], [-3.055, 1.453, 7.818], [-9.104, 1.454, 7.829], [-6.059, 1.449, 7.888], [-1.534, 1.472, 8.826], [-7.599, 1.478, 8.883], [-4.528, 1.459, 8.925], [-1.522, 4.361, 8.963], [-7.62, 4.352, 8.96], [-4.499, 4.338, 8.979], [-6.069, 4.315, 9.912], [-2.999, 4.351, 10.046], [-0.011, 4.398, 10.039], [-1.48, 1.5, 10.737], [-7.682, 1.548, 10.832], [-0.048, 0.213, 10.883], [-4.541, 1.603, 10.886], [-0.051, 2.783, 10.909], [-6.101, 2.751, 10.89], [-6.033, 0.112, 10.898], [-2.972, 2.723, 10.945], [-2.939, 5.901, 11.127], [-7.602, 1.263, 12.785], [-4.549, 1.286, 12.889], [-4.547, 4.198, 13.013], [-6.071, 5.475, 12.964], [-7.757, 4.421, 12.927], [-2.945, 5.565, 13.38], [-1.229, 4.435, 13.486], [-7.584, 2.788, 13.94], [-1.372, 1.273, 13.369], [-8.937, 5.806, 14.073], [-4.624, 2.62, 14.562], [-3.156, 4.122, 15.059], [-1.501, 2.806, 14.792], [-6.416, 0.11, 15.681], [-3.172, -0.042, 16.478], [-7.621, 2.904, 16.553], [-0.712, 4.452, 17.169], [-5.279, 1.593, 17.341], [-0.727, 1.274, 17.089], [-5.347, 4.269, 17.403], [-2.926, 2.796, 18.132], [-7.549, 0.04, 18.32], [-1.625, 0.02, 19.602], [-6.222, 2.894, 19.71], [-9.034, 2.861, 19.579], [-4.42, 0.032, 19.625], [-7.634, 0.01, 21.128], [-3.057, 2.893, 21.097], [-0.76, 1.484, 21.99], [-5.295, 4.408, 21.978], [-0.776, 4.307, 21.985], [-5.309, 1.428, 22.001], [-2.996, 0.017, 22.886], [-7.583, 2.93, 22.91], [-1.569, 2.855, 24.377], [-6.258, 0.008, 24.265], [-9.003, -0.027, 24.348], [-4.482, 2.919, 24.334], [-7.497, 2.999, 25.999], [-2.909, 0.083, 25.79], [-0.758, 4.252, 26.71], [-5.374, 1.371, 26.573], [-0.673, 1.426, 26.84], [-5.257, 4.677, 26.563]]}}, {"contact_face": "(110)", "contact_strains_percent": [6.3, -3.3], "area_angstrom2": 52.9, "formula": "Ga62O86Zr26", "electron_barrier_eV": 0.1, "hole_barrier_eV": 4.08, "interface_energy_J_per_m2": -2.71, "rough_electron_barriers_at_the_semiconductors_upper_and_lower_faces_from_the_field_in_its_middle_eV": [-0.08, 0.29], "k_mesh": [6, 4, 1], "largest_force_eV_per_angstrom": 0.091, "relaxation_settled": true, "thickest_mixed_layer_angstrom": 4.0, "contact_atoms": 34, "contact_atoms_over_3.6_angstrom_from_the_semiconductors": 10, "structure_from_the_learned_potential": {"lattice_angstrom": [[0.0, 5.808, 0.0], [-9.115, 0.0, 0.0], [2.988, 1.438, 41.927]], "species": ["Zr", "Zr", "Zr", "Zr", "Zr", "O", "Zr", "Ga", "O", "O", "O", "O", "Zr", "O", "Ga", "Zr", "Zr", "O", "Ga", "O", "O", "O", "Ga", "O", "Ga", "O", "Ga", "O", "Ga", "Ga", "Ga", "O", "O", "O", "O", "O", "O", "Ga", "Ga", "Ga", "Ga", "Ga", "Ga", "O", "O", "O", "O", "O", "O", "O", "O", "O", "O", "O", "O", "Ga", "Ga", "Ga", "Ga", "Ga", "Ga", "O", "O", "O", "O", "O", "O", "Ga", "Ga", "Ga", "Ga", "Ga", "Ga", "O", "O", "O", "O", "O", "O", "O", "O", "O", "O", "O", "O", "Ga", "Ga", "Ga", "Ga", "Ga", "Ga", "O", "O", "O", "O", "O", "O", "Ga", "Ga", "Ga", "Ga", "Ga", "Ga", "O", "O", "O", "O", "O", "O", "O", "O", "O", "O", "Ga", "Ga", "O", "Ga", "O", "Ga", "Ga", "Ga", "O", "O", "O", "O", "O", "O", "Ga", "Ga", "Ga", "Ga", "O", "O", "Ga", "O", "O", "Ga", "O", "O", "Zr", "O", "O", "Zr", "O", "O", "Zr", "O", "Ga", "Zr", "O", "Zr", "O", "Ga", "Zr", "Ga", "Zr", "Zr", "Ga", "Ga", "Ga", "Ga", "Zr", "Zr", "Zr", "Zr", "Zr", "Zr", "Zr", "Zr", "Zr", "Ga", "Ga", "Ga", "Ga"], "cartesian_positions_angstrom": [[-1.351, 0.824, -17.822], [-5.931, 3.672, -17.671], [-4.25, 0.681, -16.175], [-8.814, 3.561, -16.011], [-2.88, 3.772, -15.874], [-6.771, 2.824, -15.917], [-7.532, 0.753, -15.869], [-1.321, 1.057, -15.247], [-4.193, 2.465, -14.879], [-1.275, 4.146, -14.639], [-5.892, 0.503, -14.601], [-7.802, 4.745, -14.512], [-5.746, 4.12, -14.519], [-3.856, 5.114, -14.412], [-8.682, 1.839, -13.495], [-4.608, 1.3, -13.169], [-0.174, 4.731, -13.076], [-5.856, 2.886, -12.885], [-1.935, 1.65, -12.778], [-7.725, 4.375, -11.225], [-1.409, 4.357, -11.14], [-4.794, 1.354, -11.114], [-3.034, 3.093, -11.016], [-4.595, 4.216, -10.979], [-6.122, 2.966, -10.929], [-7.566, 1.673, -10.952], [-9.067, 2.828, -10.789], [-1.371, 1.531, -10.846], [-7.593, 0.051, -10.053], [-4.595, 5.742, -9.941], [-1.483, -0.036, -9.898], [-3.029, 2.907, -9.058], [-3.05, 0.031, -8.996], [-6.124, -0.005, -8.975], [-6.094, 2.917, -8.981], [-9.056, 0.014, -8.951], [-9.101, 2.962, -8.905], [-4.548, 2.912, -7.944], [-1.546, 2.905, -7.895], [-7.571, 2.919, -7.843], [-3.048, 5.739, -7.023], [-6.081, 5.727, -7.022], [-9.102, 5.715, -7.013], [-4.552, 4.515, -7.053], [-1.535, 4.524, -7.041], [-7.584, 4.505, -6.939], [-4.553, 1.344, -6.943], [-1.532, 1.333, -6.925], [-7.587, 1.331, -6.892], [-3.043, 0.15, -5.075], [-0.012, 0.151, -5.071], [-6.058, 0.153, -5.07], [-3.038, 2.77, -4.931], [0.0, 2.77, -4.931], [-6.076, 2.77, -4.931], [-1.519, 1.561, -4.864], [-7.596, 1.561, -4.864], [-4.557, 1.561, -4.864], [-3.038, 4.38, -4.054], [0.0, 4.38, -4.054], [-6.076, 4.38, -4.054], [-1.519, 4.423, -3.02], [-7.596, 4.423, -3.02], [-4.557, 4.423, -3.02], [-1.519, 1.426, -2.931], [-7.596, 1.426, -2.931], [-4.557, 1.426, -2.931], [0.0, 1.469, -1.897], [-6.076, 1.469, -1.897], [-3.038, 1.469, -1.897], [-1.519, 4.288, -1.087], [-7.596, 4.288, -1.087], [-4.557, 4.288, -1.087], [0.0, 3.079, -1.02], [-6.076, 3.079, -1.02], [-3.038, 3.079, -1.02], [0.0, 5.69, -0.913], [-6.076, 5.69, -0.913], [-3.038, 5.69, -0.913], [-1.519, 4.504, 0.913], [-7.596, 4.504, 0.913], [-4.557, 4.504, 0.913], [-1.519, 1.308, 1.02], [-7.596, 1.308, 1.02], [-4.557, 1.308, 1.02], [0.0, 0.099, 1.087], [-6.076, 0.099, 1.087], [-3.038, 0.099, 1.087], [-1.519, 2.918, 1.897], [-7.596, 2.918, 1.897], [-4.557, 2.918, 1.897], [0.0, 2.961, 2.931], [-6.076, 2.961, 2.931], [-3.038, 2.961, 2.931], [0.0, 5.772, 3.02], [-6.076, 5.772, 3.02], [-3.038, 5.772, 3.02], [-7.596, 0.006, 4.054], [-4.557, 0.006, 4.054], [-1.519, 0.006, 4.054], [0.0, 2.826, 4.864], [-6.076, 2.826, 4.864], [-3.038, 2.826, 4.864], [-7.596, 1.616, 4.931], [-4.557, 1.616, 4.931], [-1.519, 1.616, 4.931], [-7.617, 4.241, 5.079], [-4.547, 4.243, 5.084], [-1.508, 4.241, 5.082], [-6.082, 3.052, 6.891], [-3.036, 3.045, 6.918], [-0.0, 3.039, 6.947], [-6.08, 5.707, 6.969], [-1.533, 4.445, 7.015], [-7.564, 4.468, 7.016], [-3.027, 5.672, 7.079], [-4.571, 4.477, 7.038], [-0.005, 5.649, 7.148], [-6.11, 1.484, 7.88], [-3.019, 1.488, 7.929], [-0.032, 1.484, 7.959], [-4.582, 1.481, 8.931], [-7.46, 4.354, 8.958], [-1.548, 4.261, 8.967], [-4.606, 4.337, 8.991], [-7.61, 1.509, 9.026], [-1.53, 1.524, 9.092], [-9.061, 4.4, 9.754], [-3.067, 4.415, 9.933], [-6.043, 4.284, 10.133], [-4.616, 1.374, 10.825], [-0.03, 0.094, 10.897], [-3.116, 0.143, 10.951], [-7.595, 1.591, 10.952], [-6.019, 2.676, 11.063], [-3.189, 2.902, 11.047], [-1.609, 1.322, 11.078], [-6.023, 0.026, 11.206], [-8.779, 3.229, 11.207], [-8.841, 4.754, 12.721], [-7.807, 0.952, 12.814], [-4.36, 1.45, 13.05], [-3.144, 3.147, 13.096], [-1.659, 4.549, 13.274], [-4.287, 4.681, 13.557], [-5.957, 0.196, 13.598], [-7.085, 4.239, 13.598], [-0.146, 1.872, 13.857], [-2.761, 0.298, 14.176], [-2.881, 2.321, 15.093], [-7.483, 3.669, 15.57], [-1.82, 5.778, 15.988], [-7.322, 0.841, 15.959], [-4.642, 2.301, 16.36], [-5.149, 5.182, 16.38], [-1.135, 1.859, 16.441], [-2.787, 5.199, 17.72], [-5.156, 0.747, 18.7], [-0.665, 3.737, 18.699], [-2.923, 2.232, 18.601], [-7.565, 5.151, 18.504], [-7.542, 2.238, 18.305], [-5.185, 3.717, 19.485], [-0.673, 0.834, 19.711], [-3.59, 0.705, 21.066], [-8.126, 3.626, 21.086], [-6.823, 0.81, 21.07], [-2.294, 3.76, 21.075], [-5.216, 3.66, 22.468], [-0.64, 0.782, 22.588], [-7.456, 5.128, 23.538], [-2.962, 2.202, 23.48], [-5.201, 0.726, 23.5], [-0.65, 3.736, 23.464]]}, "structure_relaxed_in_r2scan": {"lattice_angstrom": [[0.0, 5.808, 0.0], [-9.115, 0.0, 0.0], [3.071, 1.508, 41.895]], "species": ["Zr", "Zr", "Zr", "Zr", "Zr", "O", "Zr", "Ga", "O", "O", "O", "O", "Zr", "O", "Ga", "Zr", "Zr", "O", "Ga", "O", "O", "O", "Ga", "O", "Ga", "O", "Ga", "O", "Ga", "Ga", "Ga", "O", "O", "O", "O", "O", "O", "Ga", "Ga", "Ga", "Ga", "Ga", "Ga", "O", "O", "O", "O", "O", "O", "O", "O", "O", "O", "O", "O", "Ga", "Ga", "Ga", "Ga", "Ga", "Ga", "O", "O", "O", "O", "O", "O", "Ga", "Ga", "Ga", "Ga", "Ga", "Ga", "O", "O", "O", "O", "O", "O", "O", "O", "O", "O", "O", "O", "Ga", "Ga", "Ga", "Ga", "Ga", "Ga", "O", "O", "O", "O", "O", "O", "Ga", "Ga", "Ga", "Ga", "Ga", "Ga", "O", "O", "O", "O", "O", "O", "O", "O", "O", "O", "Ga", "Ga", "O", "Ga", "O", "Ga", "Ga", "Ga", "O", "O", "O", "O", "O", "O", "Ga", "Ga", "Ga", "Ga", "O", "O", "Ga", "O", "O", "Ga", "O", "O", "Zr", "O", "O", "Zr", "O", "O", "Zr", "O", "Ga", "Zr", "O", "Zr", "O", "Ga", "Zr", "Ga", "Zr", "Zr", "Ga", "Ga", "Ga", "Ga", "Zr", "Zr", "Zr", "Zr", "Zr", "Zr", "Zr", "Zr", "Zr", "Ga", "Ga", "Ga", "Ga"], "cartesian_positions_angstrom": [[-1.349, 0.799, -17.819], [-5.978, 3.559, -17.669], [-4.248, 0.683, -16.161], [-8.837, 3.614, -16.019], [-2.913, 3.779, -15.893], [-6.819, 2.874, -15.872], [-7.562, 0.806, -15.896], [-1.338, 1.083, -15.263], [-4.25, 2.49, -14.92], [-1.294, 4.206, -14.638], [-5.903, 0.527, -14.646], [-7.826, 4.837, -14.536], [-5.771, 4.147, -14.49], [-3.907, 5.115, -14.383], [-8.693, 1.848, -13.398], [-4.587, 1.298, -13.197], [-0.171, 4.719, -13.1], [-5.883, 2.898, -12.872], [-1.909, 1.523, -12.754], [-7.689, 4.346, -11.139], [-1.378, 4.363, -11.094], [-4.835, 1.306, -11.129], [-3.008, 3.101, -11.065], [-4.602, 4.179, -10.905], [-6.117, 2.953, -10.93], [-7.564, 1.685, -10.849], [-9.07, 2.836, -10.771], [-1.42, 1.594, -10.738], [-7.587, 0.041, -10.024], [-4.593, 5.737, -9.94], [-1.483, -0.017, -9.888], [-3.032, 2.927, -9.006], [-3.053, 0.024, -8.961], [-6.112, -0.002, -8.931], [-6.081, 2.914, -8.93], [-9.058, 0.016, -8.91], [-9.096, 2.968, -8.858], [-4.537, 2.926, -7.928], [-1.549, 2.911, -7.893], [-7.566, 2.92, -7.835], [-3.045, 5.735, -7.02], [-6.077, 5.722, -7.014], [-9.101, 5.705, -7.006], [-4.551, 4.513, -6.973], [-1.533, 4.518, -6.975], [-7.58, 4.501, -6.89], [-4.549, 1.347, -6.891], [-1.529, 1.335, -6.881], [-7.587, 1.329, -6.851], [-3.04, 0.161, -5.032], [-0.01, 0.16, -5.03], [-6.06, 0.163, -5.026], [-3.038, 2.77, -4.931], [0.0, 2.77, -4.931], [-6.076, 2.77, -4.931], [-1.519, 1.561, -4.864], [-7.596, 1.561, -4.864], [-4.557, 1.561, -4.864], [-3.038, 4.38, -4.054], [0.0, 4.38, -4.054], [-6.076, 4.38, -4.054], [-1.519, 4.423, -3.02], [-7.596, 4.423, -3.02], [-4.557, 4.423, -3.02], [-1.519, 1.426, -2.931], [-7.596, 1.426, -2.931], [-4.557, 1.426, -2.931], [0.0, 1.469, -1.897], [-6.076, 1.469, -1.897], [-3.038, 1.469, -1.897], [-1.519, 4.288, -1.087], [-7.596, 4.288, -1.087], [-4.557, 4.288, -1.087], [0.0, 3.079, -1.02], [-6.076, 3.079, -1.02], [-3.038, 3.079, -1.02], [0.0, 5.69, -0.913], [-6.076, 5.69, -0.913], [-3.038, 5.69, -0.913], [-1.519, 4.504, 0.913], [-7.596, 4.504, 0.913], [-4.557, 4.504, 0.913], [-1.519, 1.308, 1.02], [-7.596, 1.308, 1.02], [-4.557, 1.308, 1.02], [0.0, 0.099, 1.087], [-6.076, 0.099, 1.087], [-3.038, 0.099, 1.087], [-1.519, 2.918, 1.897], [-7.596, 2.918, 1.897], [-4.557, 2.918, 1.897], [0.0, 2.961, 2.931], [-6.076, 2.961, 2.931], [-3.038, 2.961, 2.931], [0.0, 5.772, 3.02], [-6.076, 5.772, 3.02], [-3.038, 5.772, 3.02], [-7.596, 0.006, 4.054], [-4.557, 0.006, 4.054], [-1.519, 0.006, 4.054], [0.0, 2.826, 4.864], [-6.076, 2.826, 4.864], [-3.038, 2.826, 4.864], [-7.596, 1.616, 4.931], [-4.557, 1.616, 4.931], [-1.519, 1.616, 4.931], [-7.618, 4.231, 5.036], [-4.553, 4.234, 5.043], [-1.52, 4.231, 5.039], [-6.094, 3.049, 6.852], [-3.036, 3.04, 6.88], [-0.014, 3.034, 6.891], [-6.1, 5.705, 6.923], [-1.536, 4.446, 7.011], [-7.588, 4.47, 7.005], [-3.034, 5.676, 7.018], [-4.582, 4.486, 7.015], [-0.02, 5.665, 7.036], [-6.117, 1.476, 7.876], [-3.026, 1.479, 7.935], [-0.051, 1.468, 7.94], [-4.592, 1.467, 8.901], [-7.527, 4.331, 8.912], [-1.54, 4.278, 8.946], [-4.624, 4.322, 8.911], [-7.628, 1.503, 8.971], [-1.534, 1.516, 9.051], [-9.083, 4.351, 9.818], [-3.097, 4.402, 9.89], [-6.069, 4.273, 10.054], [-4.631, 1.364, 10.855], [0.011, 0.095, 10.89], [-3.142, 0.122, 10.881], [-7.563, 1.514, 10.942], [-6.054, 2.675, 10.972], [-3.308, 2.955, 11.013], [-1.622, 1.285, 11.165], [-6.07, 0.027, 11.052], [-8.75, 3.205, 11.258], [-8.77, 4.774, 12.739], [-7.692, 0.939, 12.812], [-4.376, 1.412, 12.914], [-3.202, 3.178, 13.072], [-1.636, 4.487, 13.131], [-4.232, 4.693, 13.738], [-5.889, 0.176, 13.831], [-7.112, 4.27, 13.714], [0.152, 1.64, 14.092], [-2.666, 0.331, 14.054], [-2.881, 2.302, 14.989], [-7.565, 3.736, 15.694], [-2.164, 5.714, 15.98], [-7.279, 0.962, 16.067], [-4.567, 2.26, 16.317], [-5.396, 5.025, 16.759], [-1.032, 1.619, 16.473], [-2.829, 5.219, 17.864], [-5.084, 0.881, 18.778], [-0.57, 3.777, 18.507], [-2.839, 2.275, 18.586], [-7.467, 5.247, 18.58], [-7.427, 2.372, 18.391], [-5.084, 3.789, 19.595], [-0.62, 0.822, 19.656], [-3.463, 0.753, 21.091], [-8.035, 3.695, 21.112], [-6.771, 0.844, 21.092], [-2.201, 3.765, 21.002], [-5.113, 3.736, 22.512], [-0.558, 0.814, 22.592], [-7.398, 5.193, 23.531], [-2.868, 2.23, 23.499], [-5.105, 0.796, 23.489], [-0.579, 3.761, 23.423]]}}, {"contact_face": "(112)", "contact_strains_percent": [6.3, -3.9], "area_angstrom2": 52.9, "formula": "Ga66O86Zr26", "electron_barrier_eV": 0.11, "hole_barrier_eV": 4.07, "interface_energy_J_per_m2": -2.77, "rough_electron_barriers_at_the_semiconductors_upper_and_lower_faces_from_the_field_in_its_middle_eV": [0.19, 0.03], "k_mesh": [6, 4, 1], "largest_force_eV_per_angstrom": 0.08, "relaxation_settled": true, "thickest_mixed_layer_angstrom": 4.0, "contact_atoms": 38, "contact_atoms_over_3.6_angstrom_from_the_semiconductors": 11, "structure_from_the_learned_potential": {"lattice_angstrom": [[0.0, 5.808, 0.0], [-9.115, 0.0, 0.0], [1.106, -0.143, 43.757]], "species": ["Zr", "Ga", "Ga", "Zr", "Zr", "Ga", "Ga", "Ga", "Zr", "Ga", "Ga", "O", "O", "Zr", "Zr", "Zr", "O", "Zr", "O", "O", "O", "O", "O", "O", "O", "O", "O", "O", "Ga", "Ga", "Ga", "Ga", "Ga", "Ga", "O", "O", "O", "O", "O", "O", "Ga", "Ga", "Ga", "Ga", "Ga", "Ga", "O", "O", "O", "O", "O", "O", "O", "O", "O", "O", "O", "O", "Ga", "Ga", "Ga", "Ga", "Ga", "Ga", "O", "O", "O", "O", "O", "O", "Ga", "Ga", "Ga", "Ga", "Ga", "Ga", "O", "O", "O", "O", "O", "O", "O", "O", "O", "O", "O", "O", "Ga", "Ga", "Ga", "Ga", "Ga", "Ga", "O", "O", "O", "O", "O", "O", "Ga", "Ga", "Ga", "Ga", "Ga", "Ga", "O", "O", "O", "O", "O", "O", "O", "O", "O", "O", "O", "O", "Ga", "Ga", "Ga", "Ga", "Ga", "Ga", "O", "O", "O", "O", "O", "O", "Ga", "Ga", "Ga", "Ga", "Ga", "Ga", "O", "O", "O", "O", "O", "O", "O", "O", "O", "O", "Zr", "Zr", "Ga", "O", "Zr", "O", "O", "Zr", "Ga", "Ga", "Zr", "Ga", "Ga", "Zr", "Ga", "Ga", "Zr", "Zr", "Zr", "Zr", "Zr", "Ga", "Zr", "Ga", "Zr", "Zr", "Zr", "Ga", "Zr", "Ga", "Zr", "Zr"], "cartesian_positions_angstrom": [[-7.054, 4.589, -18.291], [-6.209, 1.751, -18.212], [-1.761, 1.82, -18.228], [-1.07, 4.657, -18.18], [-4.008, 3.273, -17.041], [-8.525, 1.056, -17.012], [-2.756, 0.48, -16.233], [-6.689, 2.805, -15.886], [-5.696, 0.134, -15.839], [-8.478, 4.563, -15.844], [-1.242, 2.808, -15.852], [-4.556, 4.205, -15.206], [-6.036, 0.118, -13.647], [-7.514, 1.569, -13.408], [-1.256, 4.398, -13.472], [-1.829, 1.485, -13.407], [-0.14, 0.263, -13.244], [-4.719, 4.412, -13.19], [-2.931, 5.638, -13.139], [-2.986, 3.074, -12.902], [-0.084, 2.835, -12.834], [-6.108, 2.963, -12.819], [-7.567, 1.484, -11.148], [-1.585, 1.6, -11.093], [-1.473, 4.269, -11.088], [-4.558, 4.356, -11.03], [-4.546, 1.703, -10.926], [-7.595, 4.137, -10.886], [-9.105, 2.933, -10.83], [-6.103, 2.875, -10.809], [-3.053, 2.939, -10.809], [-1.516, 0.031, -10.053], [-7.596, 5.757, -10.031], [-4.548, 0.125, -9.976], [-0.009, 0.066, -9.032], [-3.009, 0.049, -9.008], [-6.086, 0.066, -9.006], [-0.018, 2.85, -8.934], [-3.023, 2.95, -8.916], [-6.076, 2.89, -8.906], [-7.605, 2.92, -7.864], [-4.554, 2.932, -7.85], [-1.515, 2.927, -7.839], [0.0, 5.757, -7.045], [-6.082, 5.749, -7.04], [-3.031, 5.747, -7.033], [-7.606, 4.543, -7.038], [-4.556, 4.55, -7.018], [-1.508, 4.543, -7.006], [-4.547, 1.341, -6.911], [-7.602, 1.341, -6.902], [-1.52, 1.34, -6.898], [-3.039, 0.152, -5.07], [0.002, 0.152, -5.072], [-6.077, 0.151, -5.076], [-3.038, 2.77, -4.931], [0.0, 2.77, -4.931], [-6.076, 2.77, -4.931], [-1.519, 1.561, -4.864], [-7.596, 1.561, -4.864], [-4.557, 1.561, -4.864], [-3.038, 4.38, -4.054], [0.0, 4.38, -4.054], [-6.076, 4.38, -4.054], [-1.519, 4.423, -3.02], [-7.596, 4.423, -3.02], [-4.557, 4.423, -3.02], [-1.519, 1.426, -2.931], [-7.596, 1.426, -2.931], [-4.557, 1.426, -2.931], [0.0, 1.469, -1.897], [-6.076, 1.469, -1.897], [-3.038, 1.469, -1.897], [-1.519, 4.288, -1.087], [-7.596, 4.288, -1.087], [-4.557, 4.288, -1.087], [0.0, 3.079, -1.02], [-6.076, 3.079, -1.02], [-3.038, 3.079, -1.02], [0.0, 5.69, -0.913], [-6.076, 5.69, -0.913], [-3.038, 5.69, -0.913], [-1.519, 4.504, 0.913], [-7.596, 4.504, 0.913], [-4.557, 4.504, 0.913], [-1.519, 1.308, 1.02], [-7.596, 1.308, 1.02], [-4.557, 1.308, 1.02], [0.0, 0.099, 1.087], [-6.076, 0.099, 1.087], [-3.038, 0.099, 1.087], [-1.519, 2.918, 1.897], [-7.596, 2.918, 1.897], [-4.557, 2.918, 1.897], [0.0, 2.961, 2.931], [-6.076, 2.961, 2.931], [-3.038, 2.961, 2.931], [0.0, 5.772, 3.02], [-6.076, 5.772, 3.02], [-3.038, 5.772, 3.02], [-7.596, 0.006, 4.054], [-4.557, 0.006, 4.054], [-1.519, 0.006, 4.054], [0.0, 2.826, 4.864], [-6.076, 2.826, 4.864], [-3.038, 2.826, 4.864], [-7.596, 1.616, 4.931], [-4.557, 1.616, 4.931], [-1.519, 1.616, 4.931], [-7.594, 4.235, 5.068], [-4.552, 4.236, 5.068], [-1.525, 4.235, 5.07], [-6.065, 3.051, 6.89], [-0.008, 3.044, 6.894], [-3.04, 3.039, 6.915], [-0.007, 5.649, 7.006], [-6.074, 5.647, 7.023], [-3.036, 5.649, 7.026], [-4.552, 4.446, 7.031], [-7.603, 4.446, 7.03], [-1.52, 4.439, 7.05], [-6.065, 1.468, 7.838], [-9.123, 1.457, 7.847], [-3.03, 1.455, 7.877], [-7.589, 1.529, 8.881], [-1.511, 1.458, 8.938], [-4.562, 1.472, 8.933], [-7.612, 4.328, 8.989], [-4.557, 4.329, 9.008], [-1.514, 4.307, 9.034], [-6.092, 4.474, 9.959], [-3.044, 4.245, 10.023], [-9.105, 4.352, 10.056], [-4.537, 1.404, 10.84], [-1.437, 1.514, 10.858], [-7.646, 1.409, 10.775], [-6.116, 0.247, 10.928], [-9.095, 0.161, 10.944], [-3.039, 2.652, 10.952], [-9.042, 2.772, 11.073], [-6.126, 2.92, 11.075], [-3.075, 5.786, 11.13], [-1.493, 1.339, 12.834], [-4.67, 1.49, 12.897], [-7.426, 1.526, 13.229], [-4.754, 4.657, 13.179], [-6.003, 3.114, 13.136], [-2.957, 5.857, 13.294], [-0.08, 2.059, 13.792], [-7.39, 4.475, 13.993], [-5.95, 0.257, 14.278], [-1.71, 4.785, 14.631], [-3.923, 0.358, 15.052], [-8.87, 4.498, 15.496], [-5.191, 2.643, 15.986], [-0.444, 1.587, 16.167], [-3.093, 4.776, 16.284], [-6.252, 4.955, 16.934], [-2.892, 2.067, 17.084], [-7.323, 1.682, 17.728], [-0.644, 3.326, 18.117], [-5.134, 3.341, 18.547], [-1.353, 0.374, 18.586], [-4.456, 0.469, 18.793], [-7.579, 4.785, 19.358], [-2.799, 3.212, 20.06], [-6.054, 1.826, 20.877], [-5.172, 4.663, 20.936], [-8.918, 1.837, 20.802], [-0.66, 4.749, 20.979], [-2.898, 0.517, 21.589], [-7.468, 4.479, 22.604], [-1.468, 3.166, 23.223], [-0.643, 0.264, 23.253], [-4.322, 3.138, 23.227], [-5.157, 0.258, 23.245], [-7.459, 1.78, 23.879], [-2.905, 5.784, 24.972]]}, "structure_relaxed_in_r2scan": {"lattice_angstrom": [[0.0, 5.808, 0.0], [-9.115, 0.0, 0.0], [1.0, -0.074, 43.67]], "species": ["Zr", "Ga", "Ga", "Zr", "Zr", "Ga", "Ga", "Ga", "Zr", "Ga", "Ga", "O", "O", "Zr", "Zr", "Zr", "O", "Zr", "O", "O", "O", "O", "O", "O", "O", "O", "O", "O", "Ga", "Ga", "Ga", "Ga", "Ga", "Ga", "O", "O", "O", "O", "O", "O", "Ga", "Ga", "Ga", "Ga", "Ga", "Ga", "O", "O", "O", "O", "O", "O", "O", "O", "O", "O", "O", "O", "Ga", "Ga", "Ga", "Ga", "Ga", "Ga", "O", "O", "O", "O", "O", "O", "Ga", "Ga", "Ga", "Ga", "Ga", "Ga", "O", "O", "O", "O", "O", "O", "O", "O", "O", "O", "O", "O", "Ga", "Ga", "Ga", "Ga", "Ga", "Ga", "O", "O", "O", "O", "O", "O", "Ga", "Ga", "Ga", "Ga", "Ga", "Ga", "O", "O", "O", "O", "O", "O", "O", "O", "O", "O", "O", "O", "Ga", "Ga", "Ga", "Ga", "Ga", "Ga", "O", "O", "O", "O", "O", "O", "Ga", "Ga", "Ga", "Ga", "Ga", "Ga", "O", "O", "O", "O", "O", "O", "O", "O", "O", "O", "Zr", "Zr", "Ga", "O", "Zr", "O", "O", "Zr", "Ga", "Ga", "Zr", "Ga", "Ga", "Zr", "Ga", "Ga", "Zr", "Zr", "Zr", "Zr", "Zr", "Ga", "Zr", "Ga", "Zr", "Zr", "Zr", "Ga", "Zr", "Ga", "Zr", "Zr"], "cartesian_positions_angstrom": [[-6.997, 4.64, -18.292], [-6.148, 1.806, -18.159], [-1.716, 1.89, -18.191], [-0.985, 4.723, -18.135], [-3.956, 3.339, -17.034], [-8.465, 1.116, -16.884], [-2.748, 0.533, -16.264], [-6.627, 2.883, -15.891], [-5.626, 0.166, -15.807], [-8.42, 4.611, -15.78], [-1.153, 2.817, -15.837], [-4.541, 4.206, -15.162], [-6.008, 0.171, -13.626], [-7.512, 1.609, -13.509], [-1.189, 4.384, -13.477], [-1.854, 1.487, -13.434], [-0.156, 0.315, -13.245], [-4.715, 4.444, -13.185], [-2.907, 5.608, -13.136], [-2.981, 3.064, -12.834], [-0.071, 2.848, -12.765], [-6.112, 2.989, -12.784], [-7.581, 1.5, -11.083], [-1.581, 1.597, -11.019], [-1.474, 4.259, -11.007], [-4.561, 4.351, -10.975], [-4.548, 1.708, -10.859], [-7.603, 4.139, -10.81], [-9.097, 2.906, -10.817], [-6.111, 2.875, -10.83], [-3.047, 2.945, -10.818], [-1.522, 0.026, -10.024], [-7.601, 5.775, -10.012], [-4.553, 0.116, -9.958], [-0.011, 0.063, -8.98], [-3.019, 0.053, -8.958], [-6.089, 0.064, -8.96], [-0.021, 2.847, -8.889], [-3.028, 2.951, -8.887], [-6.081, 2.891, -8.879], [-7.604, 2.927, -7.86], [-4.56, 2.931, -7.856], [-1.523, 2.93, -7.833], [-0.003, 5.751, -7.04], [-6.084, 5.742, -7.034], [-3.037, 5.738, -7.026], [-7.608, 4.533, -6.972], [-4.562, 4.536, -6.961], [-1.513, 4.534, -6.947], [-4.551, 1.341, -6.875], [-7.603, 1.341, -6.868], [-1.524, 1.339, -6.863], [-3.042, 0.16, -5.033], [-0.001, 0.162, -5.034], [-6.078, 0.16, -5.039], [-3.038, 2.77, -4.931], [0.0, 2.77, -4.931], [-6.076, 2.77, -4.931], [-1.519, 1.561, -4.864], [-7.596, 1.561, -4.864], [-4.557, 1.561, -4.864], [-3.038, 4.38, -4.054], [0.0, 4.38, -4.054], [-6.076, 4.38, -4.054], [-1.519, 4.423, -3.02], [-7.596, 4.423, -3.02], [-4.557, 4.423, -3.02], [-1.519, 1.426, -2.931], [-7.596, 1.426, -2.931], [-4.557, 1.426, -2.931], [0.0, 1.469, -1.897], [-6.076, 1.469, -1.897], [-3.038, 1.469, -1.897], [-1.519, 4.288, -1.087], [-7.596, 4.288, -1.087], [-4.557, 4.288, -1.087], [0.0, 3.079, -1.02], [-6.076, 3.079, -1.02], [-3.038, 3.079, -1.02], [0.0, 5.69, -0.913], [-6.076, 5.69, -0.913], [-3.038, 5.69, -0.913], [-1.519, 4.504, 0.913], [-7.596, 4.504, 0.913], [-4.557, 4.504, 0.913], [-1.519, 1.308, 1.02], [-7.596, 1.308, 1.02], [-4.557, 1.308, 1.02], [0.0, 0.099, 1.087], [-6.076, 0.099, 1.087], [-3.038, 0.099, 1.087], [-1.519, 2.918, 1.897], [-7.596, 2.918, 1.897], [-4.557, 2.918, 1.897], [0.0, 2.961, 2.931], [-6.076, 2.961, 2.931], [-3.038, 2.961, 2.931], [0.0, 5.772, 3.02], [-6.076, 5.772, 3.02], [-3.038, 5.772, 3.02], [-7.596, 0.006, 4.054], [-4.557, 0.006, 4.054], [-1.519, 0.006, 4.054], [0.0, 2.826, 4.864], [-6.076, 2.826, 4.864], [-3.038, 2.826, 4.864], [-7.596, 1.616, 4.931], [-4.557, 1.616, 4.931], [-1.519, 1.616, 4.931], [-7.591, 4.224, 5.029], [-4.552, 4.225, 5.028], [-1.518, 4.224, 5.031], [-6.062, 3.047, 6.866], [0.001, 3.042, 6.867], [-3.032, 3.044, 6.877], [0.007, 5.663, 6.956], [-6.067, 5.66, 6.97], [-3.027, 5.659, 6.968], [-4.546, 4.454, 7.023], [-7.594, 4.452, 7.023], [-1.507, 4.45, 7.04], [-6.069, 1.463, 7.856], [-9.104, 1.454, 7.863], [-3.02, 1.456, 7.867], [-7.583, 1.52, 8.888], [-1.505, 1.453, 8.903], [-4.548, 1.475, 8.898], [-7.598, 4.336, 8.945], [-4.542, 4.341, 8.962], [-1.505, 4.32, 8.98], [-6.078, 4.453, 9.942], [-3.029, 4.266, 9.996], [-9.096, 4.348, 10.021], [-4.535, 1.427, 10.835], [-1.443, 1.494, 10.865], [-7.63, 1.411, 10.85], [-6.096, 0.24, 10.858], [-9.09, 0.156, 10.89], [-3.023, 2.667, 10.892], [-9.058, 2.771, 11.002], [-6.105, 2.898, 11.006], [-3.034, 5.822, 11.053], [-1.491, 1.328, 12.818], [-4.648, 1.502, 12.83], [-7.436, 1.529, 13.047], [-4.764, 4.686, 13.026], [-5.953, 3.127, 13.122], [-2.975, 5.852, 13.274], [-0.067, 2.148, 13.748], [-7.341, 4.428, 13.961], [-6.004, 0.245, 14.19], [-1.787, 4.762, 14.584], [-4.0, 0.332, 14.979], [-8.955, 4.488, 15.411], [-5.233, 2.548, 15.951], [-0.527, 1.469, 16.153], [-3.172, 4.755, 16.267], [-6.259, 4.905, 16.85], [-2.96, 2.062, 17.076], [-7.391, 1.632, 17.656], [-0.712, 3.286, 17.951], [-5.2, 3.283, 18.492], [-1.461, 0.298, 18.561], [-4.511, 0.426, 18.734], [-7.645, 4.723, 19.242], [-2.85, 3.217, 19.929], [-6.135, 1.806, 20.823], [-5.242, 4.657, 20.874], [-8.997, 1.843, 20.74], [-0.719, 4.767, 20.929], [-2.967, 0.538, 21.517], [-7.537, 4.506, 22.523], [-1.536, 3.241, 23.183], [-0.696, 0.313, 23.171], [-4.382, 3.193, 23.149], [-5.236, 0.294, 23.133], [-7.501, 1.818, 23.869], [-2.98, 5.881, 24.889]]}}], "notes_on_the_results": {"notes": ["in cells 1, 2 and 3 one or more of the contact's atoms have at least four O neighbours, as in their oxide, which the mixed layer's thickness can miss; the barrier is that of this reacted interface", "at electron barriers under 0.31 eV the Fermi level is inside r²SCAN's own conduction band, whose electrons may hold the barrier up", "in all of its cells the two crystals have mixed, so the interface isn't abrupt: the barrier there is that of the mixed layer found, and not of the contact's own crystal and face, and the interface energy includes the heat of that reaction, as far as this thin cell and short search let it go", "the search could add or remove atoms at the chemical potentials given, as if from a reservoir, and the interface energy includes what that gained; had the two crystals been their only source, with pure elements left over, the same cells would give −2.10 J/m², or less if those elements reacted in turn", "the valence edge is the highest level on the k-mesh, without spin–orbit coupling, so the gap and the hole barrier may be a little over this method's converged values"]}, "run_times": ["structure search with the learned potential PET-MAD, 5 runs (174 to 234 atoms): 901 to 1,311 s each on 16 vCPUs (AMD EPYC).", "r²SCAN relaxation, 3 runs (174 to 183 atoms): 206 to 448 s each on 16 vCPUs (AMD EPYC, Intel Xeon).", "r²SCAN single point (183 atoms): 773 s on 60 vCPUs (Intel Xeon).", "r²SCAN single point, 2 runs (174 to 178 atoms): 263 to 506 s each on 16 vCPUs (AMD EPYC, Intel Xeon)."]}